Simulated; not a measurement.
{"formula": "Sn4Sb2TeSe", "space_group": "Fmm2", "property": "band gap", "method": {"name": "HSE06, without phonons or spin–orbit coupling, but for the values that name the coupling", "program": "dft", "known_error": "In our tests HSE06 closed several narrow gaps, of up to 0.3 eV, and an optical one of 0.75 eV. A zero can also be false where the real crystal has a lower symmetry."}, "notes": ["The calculation keeps the crystal's symmetry, so it could miss a gap that needs orbitals or charges to order, or atoms to pair."], "structure": {"cell": {"a": 8.636, "b": 12.304, "c": 8.707}, "sites": [["Sn", "8c", 0, 0.2449, 0], ["Sn", "8d", 0.2374, 0, 0.2359], ["Sb", "8b", 0.25, 0.25, 0.2539], ["Te", "4a", 0, 0, 0.501], ["Se", "4a", 0, 0, 0.016]], "relaxed_in": "r²SCAN+rVV10", "starting_structure": "a calculated one from the Alexandria database"}, "values": {"band_gap_eV": 0.0, "band_gap_with_spin_orbit_eV": 0.0}, "ground_state": {"method": "r²SCAN+rVV10", "program": "dft", "energy_above_hull_meV_per_atom": 37, "band_gap_eV": 0.0, "band_gap_with_spin_orbit_eV": 0.0, "magnetic_order": "none"}, "notes_on_the_results": {"notes": ["When HSE06 is made self-consistent with spin–orbit coupling, there is still no gap."]}, "run_times": {"this_property": ["HSE06 single point with band energies (8 atoms, 75 k-points, bands at 13 k-points): 35 s on 16 vCPUs (AMD EPYC).", "r²SCAN+SOC single point with band energies (8 atoms, 128 k-points, with a search for the band edges over many further k-points): 32 s on 16 vCPUs (AMD EPYC).", "HSE06+SOC single point with band energies (8 atoms, 75 k-points, bands at 4 k-points): 3.1 min on 32 vCPUs (AMD EPYC).", "r²SCAN single point, 2 runs (8 atoms): 10 s (45 k-points) and 38 s (400 k-points) on 4 vCPUs (AMD EPYC).", "r²SCAN single point with band energies (8 atoms, 200 k-points, bands at 193 k-points): 20 s on 16 vCPUs (AMD EPYC).", "Together these used 2.1 vCPU-hours."]}}